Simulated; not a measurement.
{"formula": "Ag3(SeO4)F", "space_group": "P-43m", "property": "electronic permittivity and Born charges", "method": {"name": "HSE06 perturbation theory, with the ions held, on the structure from r²SCAN", "program": "dft", "known_error": "In our tests of HSE06 on 19 crystals without moments, the electronic permittivity was typically 2% from the measured one, and at worst 35% too low."}, "notes": ["The indices and the reflectance, at normal incidence, hold well below the gap and above the vibrations, and the polarisability is by Clausius and Mossotti's relation.", "Tensors have x along a and y in the plane of a and b, and a Born tensor is that of the atom at its site's listed position, with a row for each direction of the field.", "The structure's stability wasn't tested in HSE06.", "The remaining notes are on the crystal's structure and ground state.", "r²SCAN puts Cu's and Ag's filled d levels too high, so such a compound's gap is typically 0.8 to 1.5 eV too narrow, and can close."], "caution": "Some of these results are doubtful; see the notes after them.", "values": {"electronic_permittivity": 3.47, "refractive_index": 1.86, "principal_refractive_indices": [1.862, 1.862, 1.862], "birefringence": 0.0, "reflectance_below_the_gap": 0.091, "electronic_polarisability_Å3_per_formula_unit": 14.3, "electronic_permittivity_tensor": [[3.47, 0, 0], [0, 3.47, 0], [0, 0, 3.47]], "born_charges_e": [{"site": "Ag", "mean": 1.42, "tensor": [[1.41, 0, 0], [0, 1.42, 0], [0, 0, 1.42]]}, {"site": "Se", "mean": 3.48}, {"site": "O", "mean": -1.57, "tensor": [[-1.57, -0.38, -0.38], [-0.38, -1.57, -0.38], [-0.38, -0.38, -1.57]]}, {"site": "F", "mean": -1.46}]}, "structure": {"cell": {"a": 5.101}, "sites": [["Ag", "3c", 0, 0.5, 0.5], ["Se", "1a", 0, 0, 0], ["O", "4e", 0.1874, 0.1874, 0.1874], ["F", "1b", 0.5, 0.5, 0.5]], "relaxed_in": "r²SCAN", "starting_structure": "a calculated one, made by putting other elements into a structure from the Materials Project or the Crystallography Open Database and relaxing it with the learned potential PET-OMat"}, "ground_state": {"method": "r²SCAN", "program": "dft", "energy_above_hull_meV_per_atom": 18, "magnetic_order": "none"}, "notes_on_the_results": {"notes": ["Where the gap without exact exchange is narrow or closed, as it is here, HSE06's electronic permittivity can be far off."]}, "run_times": {"this_property": ["HSE06 single point (9 atoms, 32 k-points): 9 s on 16 vCPUs (AMD EPYC).", "HSE06 DFPT permittivity and Born charges with their ground state (9 atoms, 32 k-points, further k-points of its own for the field's response): 33 s on 16 vCPUs (AMD EPYC).", "Together these used 11 vCPU-minutes."]}}